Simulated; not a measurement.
{"formula": "Ge", "space_group": "Fd-3m", "property": "lattice thermal conductivity", "of": {"temperature_K": 300}, "method": {"name": "the phonons' Boltzmann equation with three-phonon, four-phonon and isotope scattering, and wave-like tunnelling between branches, on forces from r²SCAN", "program": "The DFT code, phono3py 4.13 and FourPhonon 1.3, with our own scripts for the force constants", "known_error": "In our test of r²SCAN near 300 K on 44 crystals that are bonded in three dimensions, it lay typically 13% above single crystals' measured values and 50% above polycrystals', and one in ten was off by a factor of 2."}, "notes": ["The conductivity is a mean over directions, for the perfect lattice as it is at 0 K, whether or not that survives to this temperature.", "The force constants were fitted to the forces in 26 randomly displaced supercells.", "The strongest bonds set the cubic forces' share, which says little of a loosely held atom.", "The carriers' medians are weighted by the heat that each mode carries, and that of the free path needn't be the product of the other two. These medians follow whichever modes still carry the heat, so more scattering can raise them.", "Branches are counted from the lowest at each wavevector.", "The phonons' mesh has 125 wavevectors, and a listed mode's share of the heat is that of all its equivalent wavevectors together. The modes nearest Γ also stand for the longer waves that the mesh misses, so their shares, and those of the lowest frequencies, depend on the mesh.", "Tunnelling between branches is in the conductivity, and is left out of the shares of the heat and of the medians. Tunnelling isn't calculated again for any figure in grains, with one isotope or without four-phonon scattering.", "The grains' walls are taken to scatter every phonon.", "Wavevectors q are in the reciprocal axes of the conventional cell."], "values": {"conductivity_W_per_m_K": 25, "isotopically_pure_conductivity_W_per_m_K": 28, "conductivity_in_100_nm_grains_W_per_m_K": 4.6, "lattice_thermal_diffusivity_mm2_per_s": 17, "isochoric_heat_capacity_MJ_per_m3_K": 1.47, "heat_carriers": {"median_free_path_nm": 710, "median_speed_km_per_s": 2.9, "median_lifetime_ps": 200, "percent_of_heat_capacity_that_carries_half_the_heat": 0.36}, "frequency_below_which_heat_is_carried_cm-1": {"50%": 38, "90%": 86}, "percent_of_heat_by_frequency_cm-1": {"0 to 40": 53, "40 to 60": 28, "60 to 80": 8, "80 to 100": 3, "100 to 120": 2, "120 to 140": 4, "over 140": 2}, "percent_of_heat_by_branch": {"1": 28, "2": 30, "3": 23, "4": 1, "5": 1, "6": 4, "7 to 102": 13}, "modes_that_carry_the_most_heat": [{"branch": 3, "at": "q = (1/5, 1/5, 1/5)", "equivalent_wavevectors": 8, "frequency_cm-1": 38, "speed_km_per_s": 5.0, "lifetime_ps": 220, "percent_of_heat": 11.5}, {"branch": 2, "at": "q = (1/5, 1/5, 1/5)", "equivalent_wavevectors": 8, "frequency_cm-1": 23, "speed_km_per_s": 2.9, "lifetime_ps": 550, "percent_of_heat": 10.1}, {"branch": 1, "at": "q = (1/5, 1/5, 1/5)", "equivalent_wavevectors": 8, "frequency_cm-1": 23, "speed_km_per_s": 2.9, "lifetime_ps": 550, "percent_of_heat": 10.1}, {"branch": 3, "at": "q = (2/5, 0, 0)", "equivalent_wavevectors": 6, "frequency_cm-1": 44, "speed_km_per_s": 4.8, "lifetime_ps": 200, "percent_of_heat": 7.2}, {"branch": 2, "at": "q = (2/5, 0, 0)", "equivalent_wavevectors": 6, "frequency_cm-1": 26, "speed_km_per_s": 2.9, "lifetime_ps": 500, "percent_of_heat": 6.3}, {"branch": 1, "at": "q = (2/5, 0, 0)", "equivalent_wavevectors": 6, "frequency_cm-1": 26, "speed_km_per_s": 2.9, "lifetime_ps": 500, "percent_of_heat": 6.3}, {"branch": 2, "at": "q = (3/5, 1/5, 1/5)", "equivalent_wavevectors": 24, "frequency_cm-1": 42, "speed_km_per_s": 2.6, "lifetime_ps": 170, "percent_of_heat": 5.3}, {"branch": 1, "at": "q = (3/5, 1/5, 1/5)", "equivalent_wavevectors": 24, "frequency_cm-1": 41, "speed_km_per_s": 2.4, "lifetime_ps": 160, "percent_of_heat": 4.5}], "heat_capacity_weighted_anharmonic_linewidth_percent_of_frequency": 0.35, "cubic_forces_at_classical_thermal_displacements_percent_of_harmonic": 15, "four_phonon_percent_of_heat_carrying_phonons_scattering": 5, "tunnelling_percent_of_conductivity": 1}, "measured": ["Measured on Ge (diamond, Fd-3m): thermal conductivity 0.6 W/(cm K).", "Measured on Ge (phase not stated): thermal conductivity 58 W/(m K) (crystalline, natural isotopic composition).", "Measured on Ge (phase not stated): thermal conductivity 60 W/(m K) (300 K, n-type, resistivity 1.89e-6 ohm m)."], "structure": {"origin_choice": 2, "cell": {"a": 15.249}, "sites": [["Ge", "8a", 0.125, 0.125, 0.125], ["Ge", "32e", 0.2169, 0.2169, 0.2169], ["Ge", "96g", 0.0674, 0.0674, 0.3704]], "relaxed_in": "r²SCAN", "starting_structure": "a calculated one from the Materials Project"}, "ground_state": {"method": "r²SCAN", "program": "dft", "energy_above_hull_meV_per_atom": 45, "magnetic_order": "none"}, "notes_on_the_results": {"notes": ["The conductivity would be 5% higher without four-phonon scattering, and unchanged in the relaxation-time approximation.", "Our own correction for the longest sound waves, which phono3py's mesh samples poorly, gives 24% of the conductivity.", "A separate calculation of its harmonic spectrum, by frozen waves, found no imaginary mode at its own wavevectors.", "The remaining notes are on the crystal's structure and ground state.", "Another structure of this formula, a measured one (COD 9011999) in space group Fd-3m too but with its atoms arranged differently, lies 44 meV per atom below the crystal.", "At its size, the gap in r²SCAN is typically 20 to 40% too narrow, by our tests, and can be under half the real one."]}, "run_times": {"this_property": ["Drawing of randomly displaced supercells: 2 s on 4 vCPUs (AMD EPYC).", "r²SCAN single point, 30 runs: from 21 s (102 atoms, 4 k-points) to 2.1 min (170 atoms, 2×2×2 k-mesh) on 16 vCPUs (AMD EPYC), summing to 26 min.", "phono3py and FourPhonon, phonon Boltzmann transport with three-phonon scattering and randomly sampled four-phonon processes, after a fit of force constants to given forces (34 atoms, 125 three-phonon q-points): 77 s on 16 vCPUs (AMD EPYC).", "Together these used 7.3 vCPU-hours."]}}